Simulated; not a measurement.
{"formula": "GaAlO3", "space_group": "Pna2_1", "property": "electric field gradients and quadrupole couplings", "method": {"name": "r²SCAN", "program": "dft", "known_error": "In our tests on 74 crystals, 83 quadrupole couplings of various elements lay typically 10% from the measured ones, and within 25% four times in five, though small ones can be far off."}, "notes": ["The gradients are for atoms at rest. Vzz is the tensor's principal value of largest size. A coupling is the size of eQVzz/h, for the isotope's tabulated quadrupole moment Q (Stone, IAEA, INDC(NDS)-0833, 2021). A site's number counts its element's sites in the structure's order.", "The remaining notes are on the crystal's structure and ground state.", "The gap in r²SCAN is typically 20 to 30% too narrow, by our tests."], "caution": "Some of these results are doubtful; see the notes after them.", "values": {"sites": {"Ga1": {"Vzz_1e21_V_per_m2": -4.16, "asymmetry": 0.13, "isotope": "69Ga", "quadrupole_coupling_size_MHz": 17.2, "highest_NQR_line_MHz": 8.62}, "Ga2": {"Vzz_1e21_V_per_m2": -6.77, "asymmetry": 0.38, "isotope": "69Ga", "quadrupole_coupling_size_MHz": 28.0, "highest_NQR_line_MHz": 14.3}, "Al1": {"Vzz_1e21_V_per_m2": 1.39, "asymmetry": 0.65, "Vzz_axis": "at 39° to its shortest bond (to O)", "isotope": "27Al", "quadrupole_coupling_size_MHz": 4.94, "highest_NQR_line_MHz": 1.38}, "Al2": {"Vzz_1e21_V_per_m2": 1.12, "asymmetry": 0.8, "Vzz_axis": "at 24° to its shortest bond (to O)", "isotope": "27Al", "quadrupole_coupling_size_MHz": 3.95, "highest_NQR_line_MHz": 1.08}, "O1": {"Vzz_1e21_V_per_m2": 3.05, "asymmetry": 0.66, "isotope": "17O", "quadrupole_coupling_size_MHz": 1.89, "highest_NQR_line_MHz": 0.528}, "O2": {"Vzz_1e21_V_per_m2": -9.97, "asymmetry": 0.29, "isotope": "17O", "quadrupole_coupling_size_MHz": 6.17, "highest_NQR_line_MHz": 1.82}, "O3": {"Vzz_1e21_V_per_m2": 4.44, "asymmetry": 0.22, "isotope": "17O", "quadrupole_coupling_size_MHz": 2.75, "highest_NQR_line_MHz": 0.817}, "O4": {"Vzz_1e21_V_per_m2": -5.63, "asymmetry": 0.3, "isotope": "17O", "quadrupole_coupling_size_MHz": 3.49, "highest_NQR_line_MHz": 1.03}, "O5": {"Vzz_1e21_V_per_m2": -7.26, "asymmetry": 0.58, "isotope": "17O", "quadrupole_coupling_size_MHz": 4.49, "highest_NQR_line_MHz": 1.27}, "O6": {"Vzz_1e21_V_per_m2": 3.58, "asymmetry": 0.29, "isotope": "17O", "quadrupole_coupling_size_MHz": 2.22, "highest_NQR_line_MHz": 0.655}}}, "structure": {"cell": {"a": 4.94, "b": 8.513, "c": 9.063}, "sites": [["Ga", "4a", 0.1811, 0.1495, 0], ["Ga", "4a", 0.1848, 0.8421, 0.1862], ["Al", "4a", 0.1787, 0.4659, 0.2016], ["Al", "4a", 0.1888, 0.1576, 0.4093], ["O", "4a", 0.0175, 0.6793, 0.0592], ["O", "4a", 0.0301, 0.3359, 0.0597], ["O", "4a", 0.0372, 0.0126, 0.5605], ["O", "4a", 0.1491, 0.8308, 0.8223], ["O", "4a", 0.1511, 0.5073, 0.7909], ["O", "4a", 0.1685, 0.155, 0.7954]], "relaxed_in": "r²SCAN", "starting_structure": "a calculated one from the Materials Project"}, "ground_state": {"method": "r²SCAN", "program": "dft", "energy_above_hull_meV_per_atom": 30, "magnetic_order": "none"}, "notes_on_the_results": {"notes": ["By Löwdin's projections, Al1's p orbital along the axis of Vzz holds 0.39 electrons, and the two across it 0.41 each on average; Al2's p orbital along the axis of Vzz holds 0.40 electrons, and the two across it 0.41 each on average. These counts move charge from anions to cations, so they compare only between sites with like neighbours, and to about 0.03 electron. In our tests an imbalance of under 0.2 electron followed the gradient poorly.", "Where the asymmetry is near 1, Vzz's sign and axis say little."]}, "run_times": {"this_property": ["r²SCAN single point with electric field gradients (40 atoms, 108 k-points): 16 s on 16 vCPUs (AMD EPYC).", "r²SCAN single point (40 atoms, 108 k-points): 27 s on 16 vCPUs (AMD EPYC).", "Together these used 11 vCPU-minutes."]}}